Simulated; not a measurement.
{"formula": "Cs2TiBr6", "space_group": "Fm-3m", "property": "Bader charges", "method": {"name": "r²SCAN+rVV10, with Bader's analysis of the density", "program": "our DFT code", "known_error": "In our tests on over 100 crystals, our DFT code's and VASP's mean charges of an element differed by 0.01 e in the median, and by about 0.3 e at most, in perchlorates, where our DFT code's match a calculation with all the electrons."}, "notes": ["A Bader charge is not an oxidation state: in a salt it's usually smaller, and in an alloy it also counts how the atoms share the space.", "Our own script averages the atoms' charges, and gives any maximum of the density on a bond between two like atoms of a non-metal or metalloid to those atoms.", "The remaining notes are on the crystal's structure and ground state.", "The gap of a halide in r²SCAN+rVV10 is typically 25 to 35% too narrow, by our tests."], "structure": {"cell": {"a": 10.618}, "sites": [["Cs", "8c", 0.25, 0.25, 0.25], ["Ti", "4a", 0, 0, 0], ["Br", "24e", 0.2372, 0, 0]], "relaxed_in": "r²SCAN+rVV10", "starting_structure": "a calculated one, made by putting other elements into a structure from the Materials Project or the Crystallography Open Database and relaxing it with the learned potential PET-OMat"}, "values": {"mean_charges_e": {"Cs": 0.85, "Ti": 1.96, "Br": -0.61}, "mean_basin_volumes_Å3": {"Cs": 36.1, "Ti": 9.1, "Br": 36.2}}, "ground_state": {"method": "r²SCAN+rVV10", "program": "our DFT code", "energy_above_hull_meV_per_atom": 0, "magnetic_order": "none"}, "run_times": {"this_property": ["Our DFT code, r²SCAN+rVV10 single point with Bader charges (9 atoms, 5×5×5 k-mesh): 11 s on 4 vCPUs (AMD EPYC)."]}}